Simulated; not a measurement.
{"formula": "Nb2Cr3B4", "space_group": "P2_1/c", "property": "optical response and colour of a metal", "method": {"name": "r²SCAN", "program": "dft", "known_error": "In our tests on 21 metals, its reflectance near 633 nm missed the measured one by 4 percentage points in the median, but by 19 to 28 in copper, TiN and AuAl₂, and in an earlier test by 38 in VN."}, "notes": ["The spectrum is that of independent particles, without local fields or spin–orbit coupling. The free electrons' damping isn't calculated, but taken as 0.1 eV. The transitions between bands are smeared by 0.1 eV, and their lifetimes, which would smooth peaks and dips, are left out.", "A reflectance is a flat surface's at normal incidence, and the colour is that of its mirror reflection in daylight. They and ε are means over polarisations. The film is free-standing and has that mean ε, and the sunlight is AM1.5G. The sphere is far smaller than the wavelength, and a value for a range is a mean over photon energy.", "The lowest plasmon is taken as the first energy at which ε₁ rises through zero with an ε₂ under 2, or under 5 if that zero is sharp. The strongest peak of energy loss can lie far higher. Over 8 eV ε₁ often grazes zero, so the plasmon can be many eV wide, and another zero could have counted. Its energy hasn't been tested against measurement."], "structure": {"cell": {"a": 5.775, "b": 5.789, "c": 5.633, "beta": 108.1}, "sites": [["Nb", "4e", 0.3051, 0.1716, 0.4237], ["Cr", "2a", 0, 0, 0], ["Cr", "4e", 0.2475, 0.6802, 0.2509], ["B", "4e", 0.0002, 0.6137, 0.884], ["B", "4e", 0.4264, 0.5358, 0.6217]], "relaxed_in": "r²SCAN", "starting_structure": "a guess, made by putting other elements into another crystal's structure, and relaxing or resizing it with learned potentials"}, "values": {"unscreened_plasma_energy_of_free_electrons_eV": 3.23, "least_unscreened_plasma_energy_over_polarisations_eV": 3.0, "polarisation_of_plasmon_and_onset": "in the direction in which the crystal conducts best", "lowest_plasmon_eV": 23.74, "interband_onset_eV": null, "reflectance_percent": {"450 nm": 48, "550 nm": 50, "633 nm": 52, "650 nm": 53}, "permittivity_at_633_nm": {"ε1": 1.9, "ε2": 20}, "interband_ε2": {"0.5 eV": 104, "0.75 eV": 64, "1 eV": 42, "1.25 eV": 32, "1.5 eV": 27, "2 eV": 20, "3 eV": 17, "5 eV": 14}, "colour_CIELAB": {"L*": 76, "a*": 1, "b*": 2, "C*": 2}, "sunlight_absorbed_by_an_opaque_piece_percent": 42, "daylight_through_a_10_nm_film_percent": 23, "width_of_hyperbolic_range_eV": 0.0, "absorption_of_a_small_sphere_in_water_um2_per_um3": {"400 to 700 nm": 13, "700 to 1350 nm": 4.9}, "mean_interband_ε2_from_800_to_2500_nm": 49}, "ground_state": {"method": "r²SCAN", "program": "dft", "energy_above_hull_meV_per_atom": 0, "magnetic_order": "none"}, "notes_on_the_results": {"notes": ["The free electrons' plasma energy is 3.23 eV (3.5 at 38° from c, 3.2 along b and 3.0 at 20° from a). The plasmon is given for light polarised in the direction in which the crystal conducts best. That polarisation's ε₁ first rises through zero at 1.78 eV, but with an ε₂ of 19 that is too damped to count as a plasmon. The lowest zero that is sharp, or has little loss, is the plasmon at 23.74 eV.", "For light polarised in the direction in which the crystal conducts best, the ε₂ of the transitions between bands is already over 1 at 0.3 eV, the lowest energy that is looked at, so no onset is given. A clear window, in which it stays under 1 just above the plasmon, is looked for only where the plasmon lies under 5 eV.", "At 633 nm, by axis, ε is −0.21 + 18i along b, 0.29 + 22i perpendicular to the bc plane and 5.5 + 21i along c. Depending on the polarisation, the reflectance runs from 51 to 54%, a contrast of 3 points.", "The absorption of a small sphere of it in water has no strong, clear peak between 0.5 and 5 eV, but rises to 37 μm² per μm³ by 5 eV. The sphere's plasmon needs ε₁ near −3.5 and a small ε₂.", "From 1.27 eV to 1.97 eV, ε₁ is negative for one polarisation and positive for another, and that is the widest of several such stretches. But to count as hyperbolic it has to be larger in size than ε₂ in both, and no such range is 0.05 eV wide. Within that stretch it comes nearest at 1.79 eV, where ε is −3.0 + 21i along b and 3.2 + 22i at 14° from c."]}, "run_times": {"this_property": ["r²SCAN single point with independent-particle optics (18 atoms, 360 k-points, 180-point k-mesh for the optics, 193 bands, k·p interpolation between the k-points): 55 s on 16 vCPUs (AMD EPYC)."]}}